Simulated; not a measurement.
{"formula": "NH4NiGa2(PO4)3·2H2O", "space_group": "C2/c", "property": "infrared spectrum", "method": {"name": "r²SCAN+U (U = 2.4 eV on Ni), from the harmonic vibrations at Γ and the Born charges, with those charges from Berry phases, and with the electronic permittivity in HSE06", "program": "dft", "known_error": "In our tests of r²SCAN on 200 measured infrared and Raman lines of 41 crystals, half of the frequencies were within 1.6% and nine in ten within 7%, soft ones worst, but no intensity was compared with a measurement; none of those tests was on a magnet."}, "notes": ["In our tests HSE06's electronic permittivity was 5% below the measured one in MnO, and 7 to 25% below PBEsol+U's in four oxides.", "By symmetry, the optical modes are 42Ag + 45Bg, seen in Raman spectra alone; and 41Au + 43Bu, seen in infrared spectra alone.", "Only a few kinds of bond are examined in naming a mode's motion, so it may also stretch others.", "The lines are at their harmonic, transverse frequencies, and a negative one is imaginary. Stability away from Γ wasn't calculated. Intensities are areas, averaged over directions and for a mole of the formula as it's written. A relative one has the largest as 100, and is null where symmetry forbids the line. Brackets give the direction of the field that is absorbed. Only the main shares of the kinetic energy are given.", "Harmonic stretches of bonds to H lie several per cent above the real ones.", "The remaining notes are on the crystal's structure and ground state.", "In our tests on oxides of divalent Mn or Ni, the gap in r²SCAN with a U was mostly too narrow, by up to 1.8 eV.", "r²SCAN+U can choose the wrong magnetic order, or give one to a crystal that really has none."], "caution": "Some of these results are doubtful; see the notes after them.", "structure": {"cell": {"a": 13.309, "b": 10.105, "c": 8.89, "beta": 107.51}, "sites": [["N", "4e", 0, 0.127, 0.25], ["H", "8f", 0.0373, 0.1867, 0.3422], ["H", "8f", 0.0523, 0.0655, 0.2184], ["H", "8f", 0.1404, 0.2756, 0.0438], ["H", "8f", 0.1456, 0.1276, 0.9934], ["Ni", "4e", 0, 0.7754, 0.25], ["Ga", "8f", 0.171, 0.4261, 0.5683], ["P", "4e", 0, 0.5008, 0.25], ["P", "8f", 0.211, 0.1267, 0.6797], ["O", "8f", 0.0575, 0.4085, 0.3853], ["O", "8f", 0.073, 0.4012, 0.6994], ["O", "8f", 0.1001, 0.1011, 0.687], ["O", "8f", 0.0987, 0.2036, 0.9814], ["O", "8f", 0.2053, 0.4086, 0.1609], ["O", "8f", 0.2274, 0.0411, 0.5458], ["O", "8f", 0.2365, 0.2724, 0.657]], "relaxed_in": "r²SCAN+U (U = 2.4 eV on Ni)", "starting_structure": "a calculated one from the Materials Project"}, "values": {"infrared_active_lines": 84, "strongest_line_cm-1": null, "as_calculated_for_the_unstable_structure": {"strongest_line_cm-1": 3572, "its_intensity_km_per_mol": 1680, "total_intensity_km_per_mol": 21665, "highest_polar_longitudinal_frequency_cm-1": 3590, "lines": [{"frequency_cm-1": -116, "symmetry": "Bu (⊥ b)", "relative_intensity": 2, "raman_active": false, "kinetic_energy": "H 86%", "motion": "turns NH₄ groups"}, {"frequency_cm-1": -110, "symmetry": "Bg", "relative_intensity": null, "raman_active": true, "kinetic_energy": "H 82%", "motion": "turns NH₄ groups"}, {"frequency_cm-1": 80, "symmetry": "Ag", "relative_intensity": null, "raman_active": true, "kinetic_energy": "O 65%"}, {"frequency_cm-1": 86, "symmetry": "Au (∥ b)", "relative_intensity": 0, "raman_active": false, "kinetic_energy": "O 59%, H 27%"}, {"frequency_cm-1": 86, "symmetry": "Bg", "relative_intensity": null, "raman_active": true, "kinetic_energy": "O 44%, N 26%"}, {"frequency_cm-1": 87, "symmetry": "Ag", "relative_intensity": null, "raman_active": true, "kinetic_energy": "O 52%, P 16%"}, {"frequency_cm-1": 97, "symmetry": "Bg", "relative_intensity": null, "raman_active": true, "kinetic_energy": "O 33%, Ni 29%, N 17%"}, {"frequency_cm-1": 97, "symmetry": "Bu (⊥ b)", "relative_intensity": 4, "raman_active": false, "kinetic_energy": "N 34%, O 24%, H 21%"}, {"frequency_cm-1": 111, "symmetry": "Bg", "relative_intensity": null, "raman_active": true, "kinetic_energy": "O 47%, N 22%"}, {"frequency_cm-1": 117, "symmetry": "Bu (⊥ b)", "relative_intensity": 2, "raman_active": false, "kinetic_energy": "N 40%, O 23%"}, {"frequency_cm-1": 118, "symmetry": "Bg", "relative_intensity": null, "raman_active": true, "kinetic_energy": "N 35%, O 26%, Ni 19%"}, {"frequency_cm-1": 120, "symmetry": "Ag", "relative_intensity": null, "raman_active": true, "kinetic_energy": "O 64%, Ga 17%"}, {"frequency_cm-1": 123, "symmetry": "Bu (⊥ b)", "relative_intensity": 2, "raman_active": false, "kinetic_energy": "O 46%, N 19%"}, {"frequency_cm-1": 124, "symmetry": "Au (∥ b)", "relative_intensity": 0, "raman_active": false, "kinetic_energy": "O 53%, Ga 19%, P 19%", "motion": "shifts PO₄ groups"}, {"frequency_cm-1": 128, "symmetry": "Bu (⊥ b)", "relative_intensity": 2, "raman_active": false, "kinetic_energy": "O 42%, N 21%"}, {"frequency_cm-1": 130, "symmetry": "Bg", "relative_intensity": null, "raman_active": true, "kinetic_energy": "O 53%, P 18%"}, {"frequency_cm-1": 136, "symmetry": "Bu (⊥ b)", "relative_intensity": 3, "raman_active": false, "kinetic_energy": "O 63%"}, {"frequency_cm-1": 142, "symmetry": "Bg", "relative_intensity": null, "raman_active": true, "kinetic_energy": "O 36%, Ga 28%"}, {"frequency_cm-1": 145, "symmetry": "Ag", "relative_intensity": null, "raman_active": true, "kinetic_energy": "Ga 54%, O 37%"}, {"frequency_cm-1": 150, "symmetry": "Au (∥ b)", "relative_intensity": 0, "raman_active": false, "kinetic_energy": "O 52%, H 42%"}, {"frequency_cm-1": 151, "symmetry": "Ag", "relative_intensity": null, "raman_active": true, "kinetic_energy": "O 49%, H 33%"}, {"frequency_cm-1": 154, "symmetry": "Bg", "relative_intensity": null, "raman_active": true, "kinetic_energy": "Ga 41%, O 37%"}, {"frequency_cm-1": 158, "symmetry": "Bu (⊥ b)", "relative_intensity": 0, "raman_active": false, "kinetic_energy": "O 55%, Ni 15%"}, {"frequency_cm-1": 160, "symmetry": "Bg", "relative_intensity": null, "raman_active": true, "kinetic_energy": "Ga 35%, O 35%"}, {"frequency_cm-1": 161, "symmetry": "Au (∥ b)", "relative_intensity": 1, "raman_active": false, "kinetic_energy": "O 32%, Ga 23%, Ni 22%"}, {"frequency_cm-1": 165, "symmetry": "Ag", "relative_intensity": null, "raman_active": true, "kinetic_energy": "O 52%, N 20%"}, {"frequency_cm-1": 172, "symmetry": "Au (∥ b)", "relative_intensity": 0, "raman_active": false, "kinetic_energy": "O 61%, Ga 26%"}, {"frequency_cm-1": 173, "symmetry": "Ag", "relative_intensity": null, "raman_active": true, "kinetic_energy": "O 47%, H 33%"}, {"frequency_cm-1": 174, "symmetry": "Bu (⊥ b)", "relative_intensity": 3, "raman_active": false, "kinetic_energy": "O 78%"}, {"frequency_cm-1": 176, "symmetry": "Au (∥ b)", "relative_intensity": 3, "raman_active": false, "kinetic_energy": "O 46%, H 19%"}, {"frequency_cm-1": 179, "symmetry": "Ag", "relative_intensity": null, "raman_active": true, "kinetic_energy": "O 41%, Ga 31%"}, {"frequency_cm-1": 187, "symmetry": "Bg", "relative_intensity": null, "raman_active": true, "kinetic_energy": "O 65%, Ga 17%"}, {"frequency_cm-1": 193, "symmetry": "Ag", "relative_intensity": null, "raman_active": true, "kinetic_energy": "O 70%"}, {"frequency_cm-1": 197, "symmetry": "Bg", "relative_intensity": null, "raman_active": true, "kinetic_energy": "O 76%"}, {"frequency_cm-1": 198, "symmetry": "Au (∥ b)", "relative_intensity": 5, "raman_active": false, "kinetic_energy": "O 39%, Ga 23%, N 22%"}, {"frequency_cm-1": 199, "symmetry": "Bu (⊥ b)", "relative_intensity": 8, "raman_active": false, "kinetic_energy": "O 65%, Ga 20%"}, {"frequency_cm-1": 206, "symmetry": "Au (∥ b)", "relative_intensity": 9, "raman_active": false, "kinetic_energy": "O 82%"}, {"frequency_cm-1": 206, "symmetry": "Bg", "relative_intensity": null, "raman_active": true, "kinetic_energy": "O 63%, Ni 25%"}, {"frequency_cm-1": 209, "symmetry": "Ag", "relative_intensity": null, "raman_active": true, "kinetic_energy": "O 67%"}, {"frequency_cm-1": 217, "symmetry": "Bg", "relative_intensity": null, "raman_active": true, "kinetic_energy": "O 73%"}, {"frequency_cm-1": 218, "symmetry": "Bu (⊥ b)", "relative_intensity": 13, "raman_active": false, "kinetic_energy": "O 56%, Ni 26%"}, {"frequency_cm-1": 218, "symmetry": "Ag", "relative_intensity": null, "raman_active": true, "kinetic_energy": "O 48%, Ga 25%"}, {"frequency_cm-1": 223, "symmetry": "Bu (⊥ b)", "relative_intensity": 18, "raman_active": false, "kinetic_energy": "Ga 46%, O 35%"}, {"frequency_cm-1": 225, "symmetry": "Au (∥ b)", "relative_intensity": 0, "raman_active": false, "kinetic_energy": "O 63%, Ga 25%"}, {"frequency_cm-1": 229, "symmetry": "Ag", "relative_intensity": null, "raman_active": true, "kinetic_energy": "O 75%"}, {"frequency_cm-1": 232, "symmetry": "Bu (⊥ b)", "relative_intensity": 7, "raman_active": false, "kinetic_energy": "O 76%"}, {"frequency_cm-1": 234, "symmetry": "Bg", "relative_intensity": null, "raman_active": true, "kinetic_energy": "O 59%, Ga 23%"}, {"frequency_cm-1": 234, "symmetry": "Au (∥ b)", "relative_intensity": 4, "raman_active": false, "kinetic_energy": "O 55%, N 17%"}, {"frequency_cm-1": 242, "symmetry": "Bu (⊥ b)", "relative_intensity": 14, "raman_active": false, "kinetic_energy": "O 60%, Ni 20%"}, {"frequency_cm-1": 242, "symmetry": "Bg", "relative_intensity": null, "raman_active": true, "kinetic_energy": "O 61%, Ga 18%"}, {"frequency_cm-1": 247, "symmetry": "Au (∥ b)", "relative_intensity": 0, "raman_active": false, "kinetic_energy": "O 61%, Ga 25%"}, {"frequency_cm-1": 257, "symmetry": "Au (∥ b)", "relative_intensity": 5, "raman_active": false, "kinetic_energy": "O 48%, Ga 24%, Ni 19%"}, {"frequency_cm-1": 259, "symmetry": "Ag", "relative_intensity": null, "raman_active": true, "kinetic_energy": "O 45%, Ga 34%"}, {"frequency_cm-1": 268, "symmetry": "Bu (⊥ b)", "relative_intensity": 0, "raman_active": false, "kinetic_energy": "Ga 53%, O 37%"}, {"frequency_cm-1": 270, "symmetry": "Ag", "relative_intensity": null, "raman_active": true, "kinetic_energy": "Ni 35%, O 33%, Ga 21%"}, {"frequency_cm-1": 277, "symmetry": "Au (∥ b)", "relative_intensity": 0, "raman_active": false, "kinetic_energy": "O 57%, Ga 23%"}, {"frequency_cm-1": 279, "symmetry": "Bg", "relative_intensity": null, "raman_active": true, "kinetic_energy": "O 42%, Ga 37%"}, {"frequency_cm-1": 308, "symmetry": "Bg", "relative_intensity": null, "raman_active": true, "kinetic_energy": "O 79%", "motion": "turns PO₄ groups"}, {"frequency_cm-1": 314, "symmetry": "Ag", "relative_intensity": null, "raman_active": true, "kinetic_energy": "O 81%"}, {"frequency_cm-1": 314, "symmetry": "Au (∥ b)", "relative_intensity": 3, "raman_active": false, "kinetic_energy": "O 74%"}, {"frequency_cm-1": 322, "symmetry": "Bu (⊥ b)", "relative_intensity": 6, "raman_active": false, "kinetic_energy": "O 81%"}, {"frequency_cm-1": 325, "symmetry": "Bu (⊥ b)", "relative_intensity": 5, "raman_active": false, "kinetic_energy": "O 87%"}, {"frequency_cm-1": 338, "symmetry": "Au (∥ b)", "relative_intensity": 1, "raman_active": false, "kinetic_energy": "O 90%"}, {"frequency_cm-1": 344, "symmetry": "Bu (⊥ b)", "relative_intensity": 0, "raman_active": false, "kinetic_energy": "H 80%", "motion": "turns NH₄ groups"}, {"frequency_cm-1": 345, "symmetry": "Bg", "relative_intensity": null, "raman_active": true, "kinetic_energy": "H 65%, O 18%", "motion": "turns NH₄ groups"}, {"frequency_cm-1": 346, "symmetry": "Ag", "relative_intensity": null, "raman_active": true, "kinetic_energy": "O 78%"}, {"frequency_cm-1": 357, "symmetry": "Bg", "relative_intensity": null, "raman_active": true, "kinetic_energy": "O 53%, H 19%"}, {"frequency_cm-1": 362, "symmetry": "Bg", "relative_intensity": null, "raman_active": true, "kinetic_energy": "O 69%"}, {"frequency_cm-1": 362, "symmetry": "Bu (⊥ b)", "relative_intensity": 1, "raman_active": false, "kinetic_energy": "O 72%, Ni 18%", "motion": "shifts H₂O groups"}, {"frequency_cm-1": 365, "symmetry": "Au (∥ b)", "relative_intensity": 1, "raman_active": false, "kinetic_energy": "O 91%", "motion": "bends PO₄ groups"}, {"frequency_cm-1": 398, "symmetry": "Bu (⊥ b)", "relative_intensity": 5, "raman_active": false, "kinetic_energy": "O 77%"}, {"frequency_cm-1": 406, "symmetry": "Ag", "relative_intensity": null, "raman_active": true, "kinetic_energy": "O 94%", "motion": "bends PO₄ groups"}, {"frequency_cm-1": 413, "symmetry": "Bg", "relative_intensity": null, "raman_active": true, "kinetic_energy": "O 86%", "motion": "bends PO₄ groups"}, {"frequency_cm-1": 423, "symmetry": "Au (∥ b)", "relative_intensity": 0, "raman_active": false, "kinetic_energy": "O 85%", "motion": "bends PO₄ groups"}, {"frequency_cm-1": 426, "symmetry": "Bu (⊥ b)", "relative_intensity": 4, "raman_active": false, "kinetic_energy": "O 86%"}, {"frequency_cm-1": 431, "symmetry": "Ag", "relative_intensity": null, "raman_active": true, "kinetic_energy": "O 90%", "motion": "bends PO₄ groups"}, {"frequency_cm-1": 434, "symmetry": "Bg", "relative_intensity": null, "raman_active": true, "kinetic_energy": "O 83%"}, {"frequency_cm-1": 444, "symmetry": "Bu (⊥ b)", "relative_intensity": 19, "raman_active": false, "kinetic_energy": "O 76%, Ga 15%"}, {"frequency_cm-1": 448, "symmetry": "Au (∥ b)", "relative_intensity": 24, "raman_active": false, "kinetic_energy": "O 72%, Ga 17%"}, {"frequency_cm-1": 450, "symmetry": "Bg", "relative_intensity": null, "raman_active": true, "kinetic_energy": "O 80%, Ga 16%"}, {"frequency_cm-1": 463, "symmetry": "Ag", "relative_intensity": null, "raman_active": true, "kinetic_energy": "O 75%, Ga 15%"}, {"frequency_cm-1": 489, "symmetry": "Bu (⊥ b)", "relative_intensity": 2, "raman_active": false, "kinetic_energy": "O 75%", "motion": "bends PO₄ groups"}, {"frequency_cm-1": 492, "symmetry": "Bg", "relative_intensity": null, "raman_active": true, "kinetic_energy": "O 76%", "motion": "bends PO₄ groups"}, {"frequency_cm-1": 495, "symmetry": "Ag", "relative_intensity": null, "raman_active": true, "kinetic_energy": "O 77%", "motion": "bends PO₄ groups"}, {"frequency_cm-1": 499, "symmetry": "Au (∥ b)", "relative_intensity": 0, "raman_active": false, "kinetic_energy": "O 94%", "motion": "bends PO₄ groups"}, {"frequency_cm-1": 517, "symmetry": "Bg", "relative_intensity": null, "raman_active": true, "kinetic_energy": "O 72%, P 24%", "motion": "bends PO₄ groups"}, {"frequency_cm-1": 519, "symmetry": "Ag", "relative_intensity": null, "raman_active": true, "kinetic_energy": "O 82%, P 16%", "motion": "bends PO₄ groups"}, {"frequency_cm-1": 521, "symmetry": "Au (∥ b)", "relative_intensity": 4, "raman_active": false, "kinetic_energy": "O 79%", "motion": "bends PO₄ groups"}, {"frequency_cm-1": 523, "symmetry": "Bu (⊥ b)", "relative_intensity": 16, "raman_active": false, "kinetic_energy": "O 67%, P 29%", "motion": "bends PO₄ groups"}, {"frequency_cm-1": 542, "symmetry": "Au (∥ b)", "relative_intensity": 0, "raman_active": false, "kinetic_energy": "O 82%", "motion": "bends PO₄ groups"}, {"frequency_cm-1": 544, "symmetry": "Bg", "relative_intensity": null, "raman_active": true, "kinetic_energy": "O 76%, P 19%", "motion": "bends PO₄ groups"}, {"frequency_cm-1": 546, "symmetry": "Bu (⊥ b)", "relative_intensity": 3, "raman_active": false, "kinetic_energy": "O 65%, P 28%", "motion": "bends PO₄ groups"}, {"frequency_cm-1": 548, "symmetry": "Bg", "relative_intensity": null, "raman_active": true, "kinetic_energy": "O 54%, H 24%, P 21%", "motion": "bends PO₄ groups"}, {"frequency_cm-1": 549, "symmetry": "Bu (⊥ b)", "relative_intensity": 2, "raman_active": false, "kinetic_energy": "O 74%, P 19%", "motion": "bends PO₄ groups"}, {"frequency_cm-1": 553, "symmetry": "Ag", "relative_intensity": null, "raman_active": true, "kinetic_energy": "O 87%", "motion": "bends PO₄ groups"}, {"frequency_cm-1": 558, "symmetry": "Ag", "relative_intensity": null, "raman_active": true, "kinetic_energy": "H 71%, O 24%", "motion": "turns H₂O groups"}, {"frequency_cm-1": 563, "symmetry": "Bu (⊥ b)", "relative_intensity": 6, "raman_active": false, "kinetic_energy": "O 57%, P 33%", "motion": "bends PO₄ groups"}, {"frequency_cm-1": 563, "symmetry": "Au (∥ b)", "relative_intensity": 15, "raman_active": false, "kinetic_energy": "H 36%, O 34%, P 24%"}, {"frequency_cm-1": 566, "symmetry": "Bg", "relative_intensity": null, "raman_active": true, "kinetic_energy": "O 48%, P 24%, H 23%", "motion": "bends PO₄ groups"}, {"frequency_cm-1": 576, "symmetry": "Au (∥ b)", "relative_intensity": 10, "raman_active": false, "kinetic_energy": "H 48%, O 31%, P 15%"}, {"frequency_cm-1": 577, "symmetry": "Bu (⊥ b)", "relative_intensity": 1, "raman_active": false, "kinetic_energy": "H 73%, O 22%", "motion": "turns H₂O groups"}, {"frequency_cm-1": 582, "symmetry": "Bg", "relative_intensity": null, "raman_active": true, "kinetic_energy": "O 46%, H 35%"}, {"frequency_cm-1": 582, "symmetry": "Ag", "relative_intensity": null, "raman_active": true, "kinetic_energy": "O 54%, P 27%", "motion": "bends PO₄ groups"}, {"frequency_cm-1": 641, "symmetry": "Bu (⊥ b)", "relative_intensity": 25, "raman_active": false, "kinetic_energy": "H 53%, O 33%", "motion": "turns H₂O groups"}, {"frequency_cm-1": 661, "symmetry": "Au (∥ b)", "relative_intensity": 3, "raman_active": false, "kinetic_energy": "O 65%, P 27%", "motion": "bends PO₄ groups"}, {"frequency_cm-1": 666, "symmetry": "Ag", "relative_intensity": null, "raman_active": true, "kinetic_energy": "O 67%, P 20%", "motion": "bends PO₄ groups"}, {"frequency_cm-1": 683, "symmetry": "Bg", "relative_intensity": null, "raman_active": true, "kinetic_energy": "O 52%, H 29%", "motion": "bends PO₄ groups"}, {"frequency_cm-1": 684, "symmetry": "Ag", "relative_intensity": null, "raman_active": true, "kinetic_energy": "O 60%, P 22%", "motion": "bends PO₄ groups"}, {"frequency_cm-1": 689, "symmetry": "Au (∥ b)", "relative_intensity": 2, "raman_active": false, "kinetic_energy": "H 59%, O 31%", "motion": "turns H₂O groups"}, {"frequency_cm-1": 706, "symmetry": "Au (∥ b)", "relative_intensity": 16, "raman_active": false, "kinetic_energy": "O 53%, H 27%, P 16%", "motion": "bends PO₄ groups"}, {"frequency_cm-1": 719, "symmetry": "Ag", "relative_intensity": null, "raman_active": true, "kinetic_energy": "H 71%, O 23%", "motion": "turns H₂O groups"}, {"frequency_cm-1": 721, "symmetry": "Bu (⊥ b)", "relative_intensity": 23, "raman_active": false, "kinetic_energy": "O 46%, H 39%"}, {"frequency_cm-1": 728, "symmetry": "Bg", "relative_intensity": null, "raman_active": true, "kinetic_energy": "H 62%, O 29%", "motion": "turns H₂O groups"}, {"frequency_cm-1": 787, "symmetry": "Bu (⊥ b)", "relative_intensity": 0, "raman_active": false, "kinetic_energy": "H 95%", "motion": "turns H₂O groups"}, {"frequency_cm-1": 792, "symmetry": "Bg", "relative_intensity": null, "raman_active": true, "kinetic_energy": "H 94%", "motion": "turns H₂O groups"}, {"frequency_cm-1": 802, "symmetry": "Au (∥ b)", "relative_intensity": 2, "raman_active": false, "kinetic_energy": "H 90%", "motion": "turns H₂O groups"}, {"frequency_cm-1": 804, "symmetry": "Ag", "relative_intensity": null, "raman_active": true, "kinetic_energy": "H 91%", "motion": "turns H₂O groups"}, {"frequency_cm-1": 962, "symmetry": "Bu (⊥ b)", "relative_intensity": 60, "raman_active": false, "kinetic_energy": "O 61%, P 38%", "motion": "stretches P–O antisymmetrically"}, {"frequency_cm-1": 966, "symmetry": "Bg", "relative_intensity": null, "raman_active": true, "kinetic_energy": "O 64%, P 35%", "motion": "stretches P–O antisymmetrically"}, {"frequency_cm-1": 977, "symmetry": "Au (∥ b)", "relative_intensity": 32, "raman_active": false, "kinetic_energy": "O 83%, P 16%", "motion": "stretches P–O"}, {"frequency_cm-1": 983, "symmetry": "Ag", "relative_intensity": null, "raman_active": true, "kinetic_energy": "O 63%, P 36%", "motion": "stretches P–O antisymmetrically"}, {"frequency_cm-1": 991, "symmetry": "Au (∥ b)", "relative_intensity": 18, "raman_active": false, "kinetic_energy": "O 93%", "motion": "stretches P–O"}, {"frequency_cm-1": 999, "symmetry": "Bg", "relative_intensity": null, "raman_active": true, "kinetic_energy": "O 79%, P 19%", "motion": "stretches P–O"}, {"frequency_cm-1": 1001, "symmetry": "Ag", "relative_intensity": null, "raman_active": true, "kinetic_energy": "O 90%", "motion": "stretches P–O"}, {"frequency_cm-1": 1006, "symmetry": "Bu (⊥ b)", "relative_intensity": 69, "raman_active": false, "kinetic_energy": "O 76%, P 23%", "motion": "stretches P–O"}, {"frequency_cm-1": 1009, "symmetry": "Ag", "relative_intensity": null, "raman_active": true, "kinetic_energy": "O 88%", "motion": "stretches P–O"}, {"frequency_cm-1": 1009, "symmetry": "Bu (⊥ b)", "relative_intensity": 62, "raman_active": false, "kinetic_energy": "O 77%, P 22%", "motion": "stretches P–O"}, {"frequency_cm-1": 1023, "symmetry": "Au (∥ b)", "relative_intensity": 15, "raman_active": false, "kinetic_energy": "O 79%, P 20%", "motion": "stretches P–O"}, {"frequency_cm-1": 1040, "symmetry": "Bg", "relative_intensity": null, "raman_active": true, "kinetic_energy": "O 68%, P 31%", "motion": "stretches P–O antisymmetrically"}, {"frequency_cm-1": 1043, "symmetry": "Ag", "relative_intensity": null, "raman_active": true, "kinetic_energy": "O 74%, P 26%", "motion": "stretches P–O antisymmetrically"}, {"frequency_cm-1": 1050, "symmetry": "Bu (⊥ b)", "relative_intensity": 82, "raman_active": false, "kinetic_energy": "O 65%, P 35%", "motion": "stretches P–O antisymmetrically"}, {"frequency_cm-1": 1054, "symmetry": "Bg", "relative_intensity": null, "raman_active": true, "kinetic_energy": "O 65%, P 34%", "motion": "stretches P–O antisymmetrically"}, {"frequency_cm-1": 1072, "symmetry": "Au (∥ b)", "relative_intensity": 72, "raman_active": false, "kinetic_energy": "O 65%, P 35%", "motion": "stretches P–O antisymmetrically"}, {"frequency_cm-1": 1075, "symmetry": "Ag", "relative_intensity": null, "raman_active": true, "kinetic_energy": "O 65%, P 34%", "motion": "stretches P–O antisymmetrically"}, {"frequency_cm-1": 1089, "symmetry": "Bu (⊥ b)", "relative_intensity": 58, "raman_active": false, "kinetic_energy": "O 59%, P 41%", "motion": "stretches P–O antisymmetrically"}, {"frequency_cm-1": 1092, "symmetry": "Bg", "relative_intensity": null, "raman_active": true, "kinetic_energy": "O 60%, P 40%", "motion": "stretches P–O antisymmetrically"}, {"frequency_cm-1": 1112, "symmetry": "Au (∥ b)", "relative_intensity": 29, "raman_active": false, "kinetic_energy": "O 59%, P 40%", "motion": "stretches P–O antisymmetrically"}, {"frequency_cm-1": 1128, "symmetry": "Ag", "relative_intensity": null, "raman_active": true, "kinetic_energy": "O 59%, P 39%", "motion": "stretches P–O antisymmetrically"}, {"frequency_cm-1": 1148, "symmetry": "Bg", "relative_intensity": null, "raman_active": true, "kinetic_energy": "O 62%, P 37%", "motion": "stretches P–O antisymmetrically"}, {"frequency_cm-1": 1150, "symmetry": "Bu (⊥ b)", "relative_intensity": 8, "raman_active": false, "kinetic_energy": "O 65%, P 34%", "motion": "stretches P–O antisymmetrically"}, {"frequency_cm-1": 1154, "symmetry": "Au (∥ b)", "relative_intensity": 0, "raman_active": false, "kinetic_energy": "O 65%, P 35%", "motion": "stretches P–O antisymmetrically"}, {"frequency_cm-1": 1397, "symmetry": "Bg", "relative_intensity": null, "raman_active": true, "kinetic_energy": "H 87%", "motion": "bends NH₄ groups"}, {"frequency_cm-1": 1398, "symmetry": "Bu (⊥ b)", "relative_intensity": 10, "raman_active": false, "kinetic_energy": "H 87%", "motion": "bends NH₄ groups"}, {"frequency_cm-1": 1474, "symmetry": "Au (∥ b)", "relative_intensity": 26, "raman_active": false, "kinetic_energy": "H 85%", "motion": "bends NH₄ groups"}, {"frequency_cm-1": 1477, "symmetry": "Ag", "relative_intensity": null, "raman_active": true, "kinetic_energy": "H 85%", "motion": "bends NH₄ groups"}, {"frequency_cm-1": 1486, "symmetry": "Bu (⊥ b)", "relative_intensity": 9, "raman_active": false, "kinetic_energy": "H 87%", "motion": "bends NH₄ groups"}, {"frequency_cm-1": 1493, "symmetry": "Bg", "relative_intensity": null, "raman_active": true, "kinetic_energy": "H 87%", "motion": "bends NH₄ groups"}, {"frequency_cm-1": 1660, "symmetry": "Au (∥ b)", "relative_intensity": 0, "raman_active": false, "kinetic_energy": "H 94%", "motion": "bends H₂O groups"}, {"frequency_cm-1": 1661, "symmetry": "Bu (⊥ b)", "relative_intensity": 11, "raman_active": false, "kinetic_energy": "H 93%", "motion": "bends H₂O groups"}, {"frequency_cm-1": 1671, "symmetry": "Ag", "relative_intensity": null, "raman_active": true, "kinetic_energy": "H 94%", "motion": "bends H₂O groups"}, {"frequency_cm-1": 1672, "symmetry": "Bg", "relative_intensity": null, "raman_active": true, "kinetic_energy": "H 93%", "motion": "bends H₂O groups"}, {"frequency_cm-1": 1702, "symmetry": "Ag", "relative_intensity": null, "raman_active": true, "kinetic_energy": "H 100%", "motion": "bends NH₄ groups"}, {"frequency_cm-1": 1703, "symmetry": "Au (∥ b)", "relative_intensity": 0, "raman_active": false, "kinetic_energy": "H 100%", "motion": "bends NH₄ groups"}, {"frequency_cm-1": 1712, "symmetry": "Ag", "relative_intensity": null, "raman_active": true, "kinetic_energy": "H 99%", "motion": "bends NH₄ groups"}, {"frequency_cm-1": 1716, "symmetry": "Au (∥ b)", "relative_intensity": 1, "raman_active": false, "kinetic_energy": "H 99%", "motion": "bends NH₄ groups"}, {"frequency_cm-1": 3214, "symmetry": "Ag", "relative_intensity": null, "raman_active": true, "kinetic_energy": "H 97%", "motion": "stretches N–H"}, {"frequency_cm-1": 3218, "symmetry": "Bu (⊥ b)", "relative_intensity": 55, "raman_active": false, "kinetic_energy": "H 91%", "motion": "stretches N–H antisymmetrically"}, {"frequency_cm-1": 3218, "symmetry": "Au (∥ b)", "relative_intensity": 57, "raman_active": false, "kinetic_energy": "H 97%", "motion": "stretches N–H"}, {"frequency_cm-1": 3218, "symmetry": "Bg", "relative_intensity": null, "raman_active": true, "kinetic_energy": "H 91%", "motion": "stretches N–H antisymmetrically"}, {"frequency_cm-1": 3439, "symmetry": "Bg", "relative_intensity": null, "raman_active": true, "kinetic_energy": "H 95%", "motion": "stretches O–H"}, {"frequency_cm-1": 3443, "symmetry": "Ag", "relative_intensity": null, "raman_active": true, "kinetic_energy": "H 95%", "motion": "stretches O–H"}, {"frequency_cm-1": 3444, "symmetry": "Bu (⊥ b)", "relative_intensity": 91, "raman_active": false, "kinetic_energy": "H 95%", "motion": "stretches O–H"}, {"frequency_cm-1": 3452, "symmetry": "Au (∥ b)", "relative_intensity": 61, "raman_active": false, "kinetic_energy": "H 95%", "motion": "stretches O–H"}, {"frequency_cm-1": 3484, "symmetry": "Ag", "relative_intensity": null, "raman_active": true, "kinetic_energy": "H 94%", "motion": "stretches N–H"}, {"frequency_cm-1": 3484, "symmetry": "Au (∥ b)", "relative_intensity": 21, "raman_active": false, "kinetic_energy": "H 94%", "motion": "stretches N–H"}, {"frequency_cm-1": 3522, "symmetry": "Bu (⊥ b)", "relative_intensity": 14, "raman_active": false, "kinetic_energy": "H 92%", "motion": "stretches N–H antisymmetrically"}, {"frequency_cm-1": 3523, "symmetry": "Bg", "relative_intensity": null, "raman_active": true, "kinetic_energy": "H 92%", "motion": "stretches N–H antisymmetrically"}, {"frequency_cm-1": 3569, "symmetry": "Ag", "relative_intensity": null, "raman_active": true, "kinetic_energy": "H 94%", "motion": "stretches O–H"}, {"frequency_cm-1": 3571, "symmetry": "Bg", "relative_intensity": null, "raman_active": true, "kinetic_energy": "H 93%", "motion": "stretches O–H"}, {"frequency_cm-1": 3572, "symmetry": "Au (∥ b)", "relative_intensity": 100, "raman_active": false, "kinetic_energy": "H 94%", "motion": "stretches O–H"}, {"frequency_cm-1": 3576, "symmetry": "Bu (⊥ b)", "relative_intensity": 14, "raman_active": false, "kinetic_energy": "H 93%", "motion": "stretches O–H"}]}}, "ground_state": {"method": "r²SCAN+U", "program": "dft", "energy_above_hull_meV_per_atom": 0, "magnetic_order": "ferromagnetic", "kind_of_order_is_decided_in_this_method": false}, "notes_on_the_results": {"notes": ["The second strongest line, at 3444 cm⁻¹, is 91% as strong as the strongest, so a small error could make them change places. No line or strength counts as a value, since the structure is unstable.", "The Born charges, as means over directions and each element's atoms, are −0.61 for N, 0.53 for H, 2.09 for Ni, 3.20 for Ga, 3.52 for P and −1.62 for O. A line's dipole needn't follow from the mean Born charges, since their principal values run from −0.88 to −0.31 for N, from 0.26 to 1.18 for H and from −2.93 to −0.72 for O.", "An imaginary frequency means that in r²SCAN+U the crystal would distort along that vibration. Moving the atoms along the vibration at 116i cm⁻¹ would lower the space group to Cc.", "The remaining notes are on the crystal's structure and ground state.", "The magnetic order is undecided, since the lowest states are too close to rank with confidence.", "The gap depends on the order: in r²SCAN+U and on the same k-points, another state, with opposed spins and no net moment, has a gap that is 0.05 eV wider."]}, "run_times": {"this_property": ["r²SCAN+U finite-difference Γ-point phonons with their ground state (58 atoms, 18 k-points, spin-polarised): 66 min on 16 vCPUs (Intel Xeon).", "r²SCAN+U single point with Berry-phase polarisation, 88 runs (58 atoms, 3×3×3 k-mesh, spin-polarised): 27 s to 3.8 min each on 16 vCPUs, summing to 90 min.", "HSE06 single point (58 atoms, 9 k-points, spin-polarised): 90 s on 16 vCPUs (Intel Xeon).", "HSE06 DFPT permittivity and Born charges with their ground state (58 atoms, 9 k-points, further k-points of its own for the field's response, spin-polarised): 13 min on 32 vCPUs (Intel Xeon).", "Together these used 49 vCPU-hours."]}}